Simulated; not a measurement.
{"property": "adsorption energy", "adsorbate": "InMe3", "adsorbate_name": "trimethylindium", "adsorbate_formula": "C3H9In", "surface": "bare tetragonal SrTiO₃(001), TiO₂-ended", "series": ["Adsorption of the compounds MMe3 on bare tetragonal SrTiO₃(001), TiO₂-ended, changing the central atom M", "Adsorption of InMe3 on bare TiO₂ and SrTiO₃, changing the form and face"], "definition": "The energy of the slab with one adsorbate, less those of the relaxed clean slab and the free adsorbate, so that a negative one means binding. It has no zero-point, thermal or spin–orbit term.", "method": "Plane-wave PAW DFT, with a dipole correction and Gaussian smearing of 0.01 eV, extrapolated to none. r²SCAN+rVV10 relaxed the slabs at a cutoff of 570 eV with a shifted 2×2 mesh. rev-vdW-DF2, RPBE-D3, HSE06-D3 and ωB97M-V are self-consistent single points on those structures, at 510 eV (570 for ωB97M-V). D3 is the dftd3 library's, with zero damping for RPBE and Becke–Johnson damping for HSE06. The free adsorbate is in a box, at Γ, relaxed from a conformer that the learned potential OrbMol chose. The DFT code's cutoffs are the middle of a smooth edge, and its single points have its search for lower electronic states. The slab's runs have no spin, and that with the adsorbate was tested for a magnetic state.", "slab": "The slab was cut from the bulk crystal, with 5 planes, of which the lowest 2 are held. Its back is bare and relaxed. Its cell has 24 Ti, 64 O and 16 Sr, and one adsorbate on one side, which is 0.83 per nm².", "search": "The learned potential PET-MAD with D3 and another learned potential proposed poses from 240 starts and 48 further moves. DFT took a few steps in 13 trials, and went on to relax 8. The search was for the whole molecule, and didn't look for its reactions, whose products may lie much lower. Starts were put in contact, so a barrier may lie between the gas and a structure here.", "known_errors": "Against 25 measured energies of small molecules on bare MgO, TiO₂ and ZnO, r²SCAN+rVV10 passed our check. It missed them by 0.12 eV on average (20% of their mean), always binding too strongly, and changes between like cases by 0.08 eV (23%). The other methods' errors in the energies were 9% in rev-vdW-DF2, 17% in RPBE-D3, 24% in HSE06-D3 and 19% in ωB97M-V. None of those adsorbates split or took the slab's atoms, so this case counts as unchecked. In 76 adsorptions of molecules on silicon and, less often, its oxide and nitride, mostly weak ones, the mean differences from our values corrected to CCSD(T) were 8% (0.05 eV) for r²SCAN+rVV10, 10% for rev-vdW-DF2, 12% for ωB97M-V, 15% for RPBE-D3 and 17% for HSE06-D3. In 70 random cases, two searches that were at least as thorough as this one differed by over 0.05 eV in five (by up to 1.2 eV, or about 50%), and in a sixth only one of them found a minimum with the molecule whole. So a lower structure is missed in a few per cent or more. In 25 cases, 1.3 to 2 times the area moved the energy by 0.02 eV on average (1%), and 0.19 at most. In 27 cases on nine crystalline faces, a slab half as thick again moved it by 0.01 eV on average (1%) and 0.08 at most, but on rutile TiO₂(110) the thickness moved it by up to 0.3 eV (12%).", "notes": ["This slab is the plain cut of the crystal's low-temperature form, and leaves out any reconstruction of the real face."], "outcome": "No start stayed whole when DFT relaxed it, even one that began with no bond to the surface, so there is no value for the whole adsorbate. The rest is for the lowest product of those starts or of the same at other sites, which needn't be the lowest that there is.", "energy_of_that_product_eV": {"r²SCAN+rVV10": -1.92, "rev-vdW-DF2": -1.34, "RPBE-D3": -1.35, "HSE06-D3": -2.05, "ωB97M-V": -2.09}, "agreement": "The 5 functionals agree on the sign. They span 0.75 eV, or 39% of r²SCAN+rVV10's value.", "in_r²SCAN+rVV10": {"geometry": {"about": "A bond here is a distance within 0.4 Å of the sum of two covalent radii, or 0.3 Å with H.", "binding": "It is split into CH3In (bonded to the surface's O) and 2 × CH3 (bonded to the surface's Ti). Within the adsorbate 2 In–C bonds opened.", "bonds_to_the_surface": {"adsorbate C (which had bonds to 3 H and 1 In) to surface Ti (which had bonds to 5 O)": {"ang": [2.12, 2.13], "bond_index_ICOBI": [0.76, 0.75]}, "adsorbate In (which had bonds to 3 C) to surface O (which had bonds to 2 Sr and 2 Ti)": {"ang": [2.17, 2.22, 2.24, 2.3], "bond_index_ICOBI": [0.43, 0.4, 0.37, 0.33]}}, "height_of_its_lowest_In_over_the_outermost_O_and_Ti_ang": 1.37, "its_most_changed_bonds_free_and_adsorbed_ang": {"In–C": [[2.169, 2.133]]}, "largest_move_in_the_slab_but_for_H_ang": {"Ti": 0.39}, "shortest_distance_to_its_periodic_images_ang": 5.64}, "rVV10's_term_within_the_whole_eV": -0.49, "bader_charges_e": {"net_on_the_adsorbate's_atoms": 0.34, "at_its_closest_bonds_before_and_after": {"adsorbate C (which had bonds to 3 H and 1 In)": [-0.38, -0.45], "surface Ti (which had bonds to 5 O)": [2.29, 2.25], "adsorbate In (which had bonds to 3 C)": [1.23, 1.64], "surface O (which had bonds to 2 Sr and 2 Ti)": [-1.25, -1.31]}}, "dipole_of_the_free_adsorbate_debye": 0.01, "shift_of_the_vacuum_level_on_adsorption_eV": 0.22, "other_relaxed_structures": [{"binding": "It is split into C2H6In (bonded to the surface's O and Ti) and CH3 (bonded to the surface's Ti). Within the adsorbate 1 In–C bond opened.", "energy_from_the_same_zero_eV": -1.72}], "structure": {"about": "In Å, from the slab's nearest atom, with z along the outward normal.", "cell_ang": [[11.005, 0.0, 0.0], [0.0, 11.005, 0.0], [0.0, 0.0, 29.0]], "adsorbate": ["In 2.87 0.01 1.12", "C -0.05 0.09 2.12", "H 0.35 -0.78 2.65", "H -1.14 0.10 2.28", "H 0.35 1.00 2.56", "C 3.28 0.47 3.17", "H 3.05 1.52 3.35", "H 4.34 0.29 3.37", "H 2.68 -0.16 3.82", "C 2.94 -2.86 2.12", "H 3.84 -2.46 2.58", "H 2.06 -2.45 2.62", "H 2.94 -3.95 2.29"], "nearest_atoms_of_the_slab": ["Ti 0.00 0.00 0.00", "Ti 2.92 -2.89 -0.01", "O 1.60 -1.22 -0.14", "O 4.28 -1.20 -0.09", "O 1.64 1.44 -0.08", "O 4.27 1.44 -0.03", "O -1.22 1.45 -0.31", "O 4.31 -4.07 -0.30", "O 1.53 -4.06 -0.28", "O -1.21 -1.33 -0.29", "Ti 2.94 2.85 -0.35", "Ti 5.75 0.04 -0.35", "Sr 2.86 -0.03 -2.17"]}}, "orbital_levels_from_the_vacuum_eV": {"about": "A thin slab's edges differ from a thick crystal's, and may be those of either face. An empty level within 1.2 eV of the vacuum is left out.", "r²SCAN+rVV10": {"clean_slab_over_the_whole_zone": {"highest_filled": -5.5, "lowest_empty": -3.78}, "free_adsorbate": {"highest_filled": -6.04, "lowest_empty": -1.29}, "clean_slab_on_the_mesh": {"highest_filled": -5.65, "lowest_empty": -3.76}, "with_the_adsorbate_on_the_mesh": {"highest_filled": -5.87, "lowest_empty": -4.03, "shares_of_those_on_the_adsorbate": [0.0, 0.0]}}, "HSE06": {"clean_slab_over_the_whole_zone": {"highest_filled": -6.16, "lowest_empty": -3.3}, "free_adsorbate": {"highest_filled": -6.61, "lowest_empty": -1.21}, "clean_slab_on_the_mesh": {"highest_filled": -6.31, "lowest_empty": -3.28}, "with_the_adsorbate_on_the_mesh": {"highest_filled": -6.57, "lowest_empty": -3.57, "shares_of_those_on_the_adsorbate": [0.0, 0.0]}}}, "runs_below": "They are those on the slab with its adsorbate, and any that ran out of memory. The references' had like inputs, and are left out with their warnings. The first steps were stopped after six on purpose, which the DFT code can call a failure.", "run_times": ["relaxations with a learned potential, and not DFT (117 atoms): 24 s on one shared H100.", "search for poses with the learned potential PET-MAD-S 1.6.0 and D3 (117 atoms): 1,674 s on 16 vCPUs (AMD EPYC).", "r²SCAN+rVV10 first steps from several poses in the DFT code, 4 runs (117 atoms): 610 to 879 s each on 8 vCPUs (AMD EPYC, Intel Xeon).", "r²SCAN+rVV10 relaxation, 8 runs (117 atoms): 491 to 1,814 s each on 8 vCPUs (AMD EPYC, Intel Xeon).", "r²SCAN+rVV10 single point, 2 runs (117 atoms): 303 to 547 s each on 16 vCPUs (AMD EPYC, Intel Xeon).", "rev-vdW-DF2 and RPBE single points (117 atoms): 161 s on 8 vCPUs (Intel Xeon).", "HSE06 single point (117 atoms): 2,138 s on 16 vCPUs (Intel Xeon).", "ωB97M-V single point (117 atoms): 9,143 s on 16 vCPUs (Intel Xeon).", "run in the DFT code that needed more memory, 2 runs: 543 to 764 s each on 8 vCPUs (AMD EPYC)."]}